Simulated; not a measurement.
{"formula": "HfPdAu", "space_group": "I4mm", "property": "optical response and colour of a metal", "method": {"name": "r²SCAN", "program": "dft", "known_error": "In our tests on 21 metals, its reflectance near 633 nm missed the measured one by 4 percentage points in the median, but by 19 to 28 in copper, TiN and AuAl₂, and in an earlier test by 38 in VN."}, "notes": ["The spectrum is that of independent particles, without local fields or spin–orbit coupling. The free electrons' damping isn't calculated, but taken as 0.1 eV. The transitions between bands are smeared by 0.1 eV, and their lifetimes, which would smooth peaks and dips, are left out.", "A reflectance is a flat surface's at normal incidence, and the colour is that of its mirror reflection in daylight. They and ε are means over polarisations. The film is free-standing and has that mean ε, and the sunlight is AM1.5G. The sphere is far smaller than the wavelength, and a value for a range is a mean over photon energy. The dip is the lowest clear local minimum from 390 to 750 nm, and its place is only rough.", "r²SCAN puts the filled d bands of Au too high, so any transitions from them begin too low, in a true metal by some tenths of an eV.", "The lowest plasmon is taken as the first energy at which ε₁ rises through zero with an ε₂ under 2, or under 5 if that zero is sharp. The strongest peak of energy loss can lie far higher. Over 8 eV ε₁ often grazes zero, so the plasmon can be many eV wide, and another zero could have counted. Its energy hasn't been tested against measurement."], "values": {"unscreened_plasma_energy_of_free_electrons_eV": 4.58, "least_unscreened_plasma_energy_over_polarisations_eV": 4.02, "polarisation_of_plasmon_and_onset": "across c", "lowest_plasmon_eV": 11.78, "interband_onset_eV": 0.58, "reflectance_percent": {"450 nm": 44, "550 nm": 41, "633 nm": 34, "650 nm": 33}, "permittivity_at_633_nm": {"ε1": 11, "ε2": 7.2}, "dip_in_reflectance": {"wavelength_nm": 690, "reflectance_percent": 32}, "interband_ε2": {"0.5 eV": 0.62, "0.75 eV": 4.0, "1 eV": 7.3, "1.25 eV": 16, "1.5 eV": 11, "2 eV": 7.1, "3 eV": 15, "5 eV": 16}, "colour_CIELAB": {"L*": 70, "a*": -5, "b*": -5, "C*": 7}, "sunlight_absorbed_by_an_opaque_piece_percent": 56, "daylight_through_a_10_nm_film_percent": 33, "width_of_hyperbolic_range_eV": 0.0, "absorption_of_a_small_sphere_in_water_um2_per_um3": {"400 to 700 nm": 8.9, "700 to 1350 nm": 7.8}, "mean_interband_ε2_from_800_to_2500_nm": 8.5}, "structure": {"cell": {"a": 3.486, "c": 8.656}, "sites": [["Hf", "2a", 0, 0, 0], ["Pd", "2a", 0, 0, 0.3412], ["Au", "2a", 0, 0, 0.668]], "relaxed_in": "r²SCAN", "starting_structure": "a calculated one from the Open Quantum Materials Database"}, "ground_state": {"method": "r²SCAN", "program": "dft", "energy_above_hull_meV_per_atom": 0, "magnetic_order": "none"}, "notes_on_the_results": {"notes": ["The free electrons' plasma energy is 4.58 eV (4.8 across c and 4.0 along c). The plasmon is given for light polarised across c, where the crystal conducts best. That polarisation's ε₁ first rises through zero at 0.96 eV, but with an ε₂ of 9.0 that is too damped to count as a plasmon. The lowest zero that is sharp, or has little loss, is the plasmon at 11.78 eV.", "Up to 8 eV, the mean ε₂ of the transitions between bands has local peaks of 17 at 1.3 eV, 16 at 2.6 eV, 19 at 3.8 eV and 18 at 4.6 eV. For light polarised across c, the ε₂ of the transitions between bands first reaches 1 at 0.58 eV. A clear window, in which it stays under 1 just above the plasmon, is looked for only where the plasmon lies under 5 eV.", "At 633 nm, depending on the polarisation, it reflects 32% across c and 38% along c, a contrast of 6 points.", "Between 0.5 and 5 eV, a small sphere of it in water absorbs with its most prominent peak at 1.60 eV, where its cross-section for each volume is 11 μm² per μm³ and ε is 1.6 + 9.7i for the polarisation that absorbs most. By 5 eV that cross-section has risen further, to 32. The sphere's plasmon needs ε₁ near −3.5 and a small ε₂.", "From 4.72 eV to 5.21 eV, ε₁ is negative for one polarisation and positive for another, and that is the widest of several such stretches. But to count as hyperbolic it has to be larger in size than ε₂ in both, and no such range is 0.05 eV wide. Within that stretch it comes nearest at 5.00 eV, where ε is −3.6 + 16i across c and 3.8 + 16i along c."]}, "run_times": {"this_property": ["r²SCAN single point with independent-particle optics (3 atoms, 1,125 k-points, 59 bands, k·p interpolation between the k-points): 34 s on 4 vCPUs (AMD EPYC)."]}}